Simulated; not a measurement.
{"formula": "CaCu4Si3", "space_group": "P4/mmm", "property": "Bader charges", "method": {"name": "r²SCAN, with Bader's analysis of the density", "program": "our DFT code", "known_error": "In our tests on over 100 crystals, our DFT code's and VASP's mean charges of an element differed by 0.01 e in the median, and by about 0.3 e at most, in perchlorates, where our DFT code's match a calculation with all the electrons."}, "notes": ["Sites are numbered by element in the order of the structure's list, and are given only where an element's atoms differ by 0.05 e or more.", "A Bader charge is not an oxidation state: in a salt it's usually smaller, and in an alloy it also counts how the atoms share the space.", "Our own script averages the atoms' charges, and gives any maximum of the density on a bond between two like atoms of a non-metal or metalloid to those atoms.", "Electrons between the atoms, as in an electride, count as an atom's unless the density has a maximum there."], "values": {"mean_charges_e": {"Ca": 1.38, "Cu": -0.16, "Si": -0.24}, "charges_of_unlike_sites_e": {"Si1": 0.05, "Si2": -0.39}, "mean_basin_volumes_Å3": {"Ca": 12.7, "Cu": 14.2, "Si": 17.2}}, "structure": {"cell": {"a": 4.014, "c": 7.514}, "sites": [["Ca", "1a", 0, 0, 0], ["Cu", "4i", 0, 0.5, 0.3257], ["Si", "1b", 0, 0, 0.5], ["Si", "2h", 0.5, 0.5, 0.156]], "relaxed_in": "r²SCAN", "starting_structure": "a calculated one from the Alexandria database"}, "ground_state": {"method": "r²SCAN", "program": "our DFT code", "energy_above_hull_meV_per_atom": 60, "magnetic_order": "none"}, "run_times": {"this_property": ["Our DFT code, r²SCAN single point with Bader charges (8 atoms, 720 k-points): 24 s on 4 vCPUs (AMD EPYC)."]}}